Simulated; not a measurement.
{"material": "amorphous Si₆₄Al₂₇Ti₉ oxide", "family": "silicate glasses and oxynitrides", "design": {"base": "Si", "second": "Al", "second_percent": 27, "third": "Ti", "third_percent": 9, "fourth": null, "fourth_percent": 0, "nitrogen": 0}, "nominal_atomic_percent": {"Al": 9.42, "O": 65.1, "Si": 22.34, "Ti": 3.14}, "method": "One cell of this glass, which learned potentials quenched from the melt and DFT then relaxed. One cell's values scatter about the glass's. Springs kept the hot anions from pairing. So fast a quench leaves more disorder than a real glass has, and the composition may really crystallise or unmix. VASP then calculated the cells in r²SCAN+rVV10 at one k-point, without spin. A cell counts as relaxed if no force is over 0.15 eV/Å. A learned potential proposes how the ions follow a strain or a field, and directions in which it slides are pinned. That can leave one cell's modulus a fifth too high. The moduli are Voigt's averages, an upper bound. Neighbours are counted within 1.32 times the cation's usual distance to its three nearest anions, and their means are over the cations. The mean bond length averages each kind of bond's median. The formation energy is from the elements' crystals and molecules, whose runs had their own cutoff and k-meshes, with no correction. The electrons' responses are plain r²SCAN's. The spectrum is of independent electrons on a finer mesh, with the empty bands raised by HSE06's shift. Tauc's line is fitted where α is 30,000 to 100,000 per cm, and no gap is given where it ends well below the cells' lowest transitions. The index is at 633 nm, from ε∞ in a finite field, with that spectrum's dispersion.", "check_against_measurements": {"summary": "Against measurements on dense films and bulk glasses of oxides and oxynitrides, this method's mean error, and its root-mean-square error in a change, were: density 1% low and 5% (45 cases); Young's modulus 18% low and 21% (29 cases); index 1% high and 3% (34 cases); dielectric constant κ 3% low and 37% (76 cases); Tauc gap 13% low and 23% (31 cases, and 1 with no value). Over amorphous materials of all sorts, they were 1% high and 2% for 50 bond lengths, and 1% high and 13% for 53 coordination numbers. No formation energy or thermal conductivity was compared.", "properties": {"density": {"bar": "met", "least_change_taken_as_resolved": "12%"}, "Young's modulus": {"bar": "missed, with an error in a change of 21% (23% among films), against a bar of 11% and 64% for predicting no change", "least_change_taken_as_resolved": "26%"}, "refractive index": {"bar": "missed, with an error in a change of 4.1% among films, against a bar of 3.5% and 19% for predicting no change", "least_change_taken_as_resolved": "7%"}, "dielectric constant κ": {"bar": "missed, with an error in a change of 37% (45% among films), against a bar of 15% and 90% for predicting no change", "least_change_taken_as_resolved": "57%"}, "Tauc gap": {"bar": "missed, with an error in a change of 23%, against a bar of 9% and 39% for predicting no change", "least_change_taken_as_resolved": "26%"}, "mean bond length": {"bar": "missed, with an error in a change of 2.7% among films, against a bar of 2% and 22% for predicting no change", "least_change_taken_as_resolved": "4%"}, "mean coordination number": {"bar": "missed, with an error in a change of 13% (15% among films), against a bar of 10% and 69% for predicting no change", "least_change_taken_as_resolved": "17%"}}}, "atoms_in_the_cell": {"Al": 10, "O": 67, "Si": 23, "Ti": 3}, "density_g_per_cm3": 2.459, "youngs_modulus_gpa": 54.505, "mean_coordination": 4.028, "mean_bond_length_angstrom": 1.683, "formation_energy_ev_per_atom": -3.007, "static_dielectric_constant": 5.228, "refractive_index": 1.556, "tauc_gap_ev": 5.041, "bulk_modulus_gpa": 30.724, "shear_modulus_gpa": 22.629, "electronic_dielectric_constant": 2.383, "hse06_gap_between_levels_at_gamma_ev": 4.012, "failures": [], "structure_from_the_learned_potential": {"cubic_cell_side_angstrom": 11.317, "positions_angstrom": {"Al": [[9.878, 6.174, 3.821], [2.401, 8.91, 2.114], [7.688, 1.937, 6.21], [7.448, 2.944, 1.099], [1.528, 6.262, 2.548], [2.807, 2.724, 9.149], [4.837, 2.684, 2.319], [10.445, 1.381, 2.114], [1.952, 5.735, 8.156], [4.395, 7.639, 3.436]], "O": [[11.263, 4.479, 0.331], [3.071, 6.675, 7.287], [9.716, 7.972, 0.635], [2.739, 3.867, 0.77], [2.677, 1.211, 8.354], [9.939, 9.13, 2.955], [8.236, 10.175, 10.853], [4.172, 3.371, 9.926], [1.53, 4.578, 2.945], [6.992, 8.341, 1.494], [5.133, 7.011, 8.954], [5.441, 3.647, 0.926], [9.92, 4.43, 3.952], [10.037, 2.749, 10.125], [5.558, 6.359, 3.543], [1.919, 3.72, 5.289], [3.273, 8.151, 10.351], [8.427, 4.212, 0.343], [1.409, 2.655, 10.32], [0.504, 8.098, 7.128], [5.693, 8.921, 10.853], [10.589, 0.351, 3.449], [3.784, 0.389, 4.398], [2.369, 10.579, 2.559], [3.964, 3.571, 3.528], [5.337, 7.892, 6.541], [9.543, 7.0, 7.747], [7.344, 4.236, 3.083], [2.201, 3.933, 7.971], [9.1, 2.543, 2.264], [7.598, 5.318, 8.071], [0.797, 8.918, 1.428], [6.443, 1.881, 2.361], [2.586, 7.488, 3.361], [7.222, 5.294, 5.415], [1.306, 10.606, 7.14], [8.261, 6.649, 3.443], [8.84, 10.299, 5.029], [8.144, 0.557, 7.038], [4.719, 9.15, 4.187], [0.279, 0.423, 9.226], [4.944, 9.539, 8.538], [7.642, 1.524, 0.02], [1.873, 1.896, 3.46], [4.199, 5.779, 11.166], [6.331, 11.27, 4.071], [0.484, 2.117, 1.157], [5.229, 10.616, 6.282], [9.727, 5.327, 9.672], [10.502, 6.79, 5.283], [10.011, 9.997, 7.313], [5.641, 10.66, 1.589], [1.891, 5.936, 9.833], [8.449, 2.391, 4.784], [0.395, 5.489, 7.238], [4.232, 8.439, 1.739], [5.192, 5.235, 7.018], [3.832, 1.354, 1.893], [7.954, 7.29, 9.868], [0.487, 1.91, 7.073], [2.07, 6.758, 0.981], [8.108, 11.202, 2.013], [10.054, 0.498, 0.538], [11.1, 6.794, 2.612], [0.066, 9.742, 5.053], [7.384, 9.4, 7.166], [6.744, 3.13, 6.929]], "Si": [[4.661, 6.696, 7.418], [9.802, 4.241, 10.854], [10.174, 10.258, 4.085], [0.137, 9.606, 6.655], [4.201, 4.174, 11.303], [10.741, 8.267, 1.856], [2.917, 0.674, 3.028], [1.209, 3.448, 0.466], [2.829, 6.664, 10.91], [1.239, 0.684, 7.913], [5.603, 9.105, 1.15], [4.729, 8.407, 9.668], [6.713, 4.729, 6.846], [7.012, 5.736, 3.844], [8.726, 3.429, 3.607], [4.947, 10.632, 4.699], [10.831, 6.848, 6.807], [8.577, 10.382, 6.639], [5.755, 9.359, 7.137], [6.619, 0.253, 2.524], [2.373, 3.437, 3.73], [8.411, 0.188, 0.419], [8.656, 6.239, 8.859]], "Ti": [[11.145, 1.463, 10.582], [0.93, 3.613, 6.694], [8.092, 8.397, 11.31]]}}, "structure_relaxed_by_dft": {"cubic_cell_side_angstrom": 11.29, "positions_angstrom": {"Al": [[9.848, 6.145, 3.818], [2.384, 8.889, 2.132], [7.634, 1.898, 6.192], [7.423, 2.948, 1.085], [1.507, 6.243, 2.54], [2.808, 2.741, 9.118], [4.835, 2.694, 2.31], [10.436, 1.38, 2.105], [1.933, 5.732, 8.114], [4.368, 7.611, 3.447]], "O": [[11.249, 4.49, 0.334], [3.04, 6.67, 7.224], [9.689, 7.915, 0.617], [2.772, 3.86, 0.77], [2.699, 1.222, 8.329], [9.889, 9.096, 2.937], [8.217, 10.14, 10.83], [4.177, 3.418, 9.872], [1.515, 4.546, 2.89], [6.973, 8.316, 1.506], [5.079, 6.986, 8.929], [5.456, 3.647, 0.914], [9.896, 4.403, 3.97], [10.029, 2.759, 10.094], [5.528, 6.332, 3.544], [1.908, 3.792, 5.263], [3.241, 8.155, 10.329], [8.42, 4.218, 0.361], [1.422, 2.674, 10.297], [0.505, 8.059, 7.133], [5.663, 8.884, 10.845], [10.581, 0.336, 3.431], [3.776, 0.394, 4.408], [2.364, 10.559, 2.555], [3.964, 3.575, 3.525], [5.344, 7.868, 6.526], [9.479, 6.987, 7.721], [7.322, 4.211, 3.085], [2.187, 3.931, 7.93], [9.084, 2.531, 2.256], [7.563, 5.268, 8.062], [0.785, 8.887, 1.435], [6.429, 1.881, 2.351], [2.562, 7.459, 3.363], [7.201, 5.284, 5.415], [1.342, 10.571, 7.102], [8.237, 6.621, 3.429], [8.826, 10.276, 5.022], [8.151, 0.556, 7.046], [4.699, 9.13, 4.178], [0.293, 0.443, 9.178], [4.952, 9.52, 8.526], [7.618, 1.528, 0.009], [1.864, 1.897, 3.485], [4.209, 5.805, 11.166], [6.325, 11.247, 4.069], [0.498, 2.126, 1.16], [5.246, 10.592, 6.278], [9.702, 5.334, 9.654], [10.466, 6.778, 5.271], [10.021, 9.973, 7.297], [5.619, 10.632, 1.596], [1.916, 5.91, 9.796], [8.418, 2.359, 4.782], [0.361, 5.466, 7.24], [4.204, 8.41, 1.75], [5.151, 5.212, 6.995], [3.818, 1.367, 1.903], [7.881, 7.26, 9.844], [0.523, 1.901, 7.006], [2.046, 6.726, 0.976], [8.093, 11.178, 2.0], [10.038, 0.515, 0.527], [11.057, 6.762, 2.609], [0.076, 9.681, 5.026], [7.396, 9.364, 7.165], [6.684, 3.097, 6.883]], "Si": [[4.63, 6.679, 7.384], [9.791, 4.246, 10.833], [10.152, 10.22, 4.07], [0.166, 9.567, 6.632], [4.22, 4.195, 11.264], [10.698, 8.228, 1.847], [2.908, 0.678, 3.039], [1.229, 3.46, 0.483], [2.82, 6.659, 10.887], [1.271, 0.68, 7.873], [5.58, 9.075, 1.166], [4.704, 8.39, 9.648], [6.672, 4.698, 6.831], [6.987, 5.712, 3.842], [8.703, 3.4, 3.606], [4.942, 10.609, 4.699], [10.78, 6.828, 6.801], [8.582, 10.353, 6.636], [5.77, 9.332, 7.128], [6.607, 0.256, 2.518], [2.37, 3.441, 3.718], [8.396, 0.195, 0.404], [8.607, 6.218, 8.841]], "Ti": [[11.143, 1.47, 10.545], [0.914, 3.616, 6.661], [8.064, 8.363, 11.287]]}}, "run_times": ["melt and quench on the learned potential PET-MAD-S 1.6 (with VASP's single points, to correct its pressure), 6 runs (98 to 103 atoms): 6,575 to 6,959 s each on 4 vCPUs (AMD EPYC).", "r²SCAN+rVV10 relaxation in VASP, 6 runs (98 to 103 atoms): 387 to 978 s each on 16 vCPUs (AMD EPYC, Intel Xeon).", "r²SCAN response to a field in VASP, 4 runs (98 to 103 atoms): 806 to 2,066 s each on 16 vCPUs (AMD EPYC, Intel Xeon).", "r²SCAN response to a field in VASP (again, by damped steps, as the Born charges had missed their sum rule), 4 runs (98 to 103 atoms): 1,167 to 2,447 s each on 16 vCPUs (AMD EPYC, Intel Xeon).", "r²SCAN+rVV10 force constants in VASP, 4 runs (98 to 103 atoms): 541 to 666 s each on 16 vCPUs (AMD EPYC, Intel Xeon).", "r²SCAN+rVV10 elastic constants in VASP, 6 runs (98 to 103 atoms): 732 to 1,309 s each on 16 vCPUs (AMD EPYC, Intel Xeon).", "HSE06 levels in VASP, 4 runs (98 to 103 atoms): 135 to 204 s each on 16 vCPUs (AMD EPYC, Intel Xeon).", "r²SCAN optical spectrum in VASP, 4 runs (98 to 103 atoms): 500 to 772 s each on 16 vCPUs (AMD EPYC)."]}